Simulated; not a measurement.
{"formula": "Ta2NbIr", "space_group": "Ama2", "property": "relaxed structure and formation energy", "method": {"name": "r²SCAN", "program": "our DFT code", "known_error": "On alloys and other crystals with few anions or none in our tests, it missed measured formation enthalpies by 0.05 eV per atom and volumes by 1.5% on average. Its competing phases and elements may have used any of our builds. Put on one zero, their energies agreed within 0.13 meV per atom in nine of ten, but about one magnetic run in fifty ended in another state."}, "notes": ["A learned potential took the relaxation's first steps, and DFT finished it. No distortion of lower symmetry was looked for, except any that an order of spins or orbitals brings, so the crystal may be unstable against one.", "The values with spin–orbit coupling rest on a further run, with no atom moved. All the others leave it out. In our tests on six compounds, our DFT code and VASP differed by 0.01 eV per atom on average in the coupling's effect on the formation energy.", "The hull is built from a list of measured and predicted phases of these elements, in the same method. Most of those were relaxed by a learned potential and then loosely by DFT, which in a few left the potential's cell as it was.", "In our tests the cohesive energies of 22 transition metals missed by 0.4 eV per atom on average, and a compound carries its elements' errors in proportion.", "The states at the Fermi level are averaged over about 0.1 eV.", "A label such as Ta1 counts that element's sites, in the structure's order.", "The formation energy is relative to bcc Ta, bcc Nb and fcc Ir."], "structure": {"cell": {"a": 5.159, "b": 7.263, "c": 7.263}, "sites": [["Ta", "4a", 0, 0, 0], ["Ta", "4b", 0.25, 0.125, 0.3744], ["Nb", "4b", 0.25, 0.3747, 0.1247], ["Ir", "4b", 0.25, 0.2517, 0.7497]], "relaxed_in": "r²SCAN", "before_relaxation": {"source": "a calculated one from the Open Quantum Materials Database", "space_group": "Ama2", "cell": {"a": 5.181, "b": 7.3, "c": 7.299}, "sites": [["Ta", "4a", 0, 0, 0], ["Ta", "4b", 0.25, 0.125, 0.3742], ["Nb", "4b", 0.25, 0.3746, 0.1246], ["Ir", "4b", 0.25, 0.252, 0.7495]]}}, "values": {"formation_energy_eV_per_atom": -0.525, "energy_above_hull_meV_per_atom": 0, "cohesive_energy_eV_per_atom": 7.89, "band_gap_eV": 0.0, "states_at_fermi_level_per_eV_per_atom": 0.37, "unenhanced_sommerfeld_coefficient_mJ_per_K2_per_mol_of_atoms": 0.86, "density_g_per_cm3": 15.79, "volume_Å3_per_atom": 17.01, "magnetic_order": "none", "formation_energy_with_spin_orbit_eV_per_atom": -0.547, "band_gap_with_spin_orbit_eV": 0.0, "states_at_fermi_level_with_spin_orbit_per_eV_per_atom": 0.37, "dimensions_of_bonding": 3, "is_polar": true, "nearest_neighbours_Å": {"Ta–Nb": 2.56, "Ta–Ta": 2.58, "Ta–Ir": 2.86}, "neighbours": {"Ta1": "6 Ta (2 at 2.58, 2 at 3.14 and 2 at 3.15 Å), 4 Ir (2 at 2.86 and 2 at 2.88 Å) and 4 Nb at 3.15 Å", "Ta2": "4 Nb (1 at 2.56, 1 at 2.57 and 2 at 3.16 Å), 4 Ir (1 at 2.86 and 3 at 2.88 Å) and 6 Ta (2 at 3.14 and 4 at 3.15 Å)", "Nb": "8 Ta (2 at 2.56 to 2.57 and 6 at 3.15 to 3.16 Å), 4 Ir (1 at 2.87 and 3 at 2.88 Å) and 2 Nb at 3.16 Å", "Ir": "8 Ta (3 at 2.86 and 5 at 2.88 Å) and 4 Nb (1 at 2.87 and 3 at 2.88 Å) [icosahedron]"}, "lowest_mixture_of_other_formulas": [{"formula": "Ta5NbIr2", "space_group": "P-4m2", "share_of_atoms": 0.667, "formation_energy_eV_per_atom": -0.534, "structure_is_from": "OQMD"}, {"formula": "TaNb2Ir", "space_group": "Ama2", "share_of_atoms": 0.333, "formation_energy_eV_per_atom": -0.507, "structure_is_from": "OQMD"}], "energy_above_that_mixture_meV_per_atom": 0}, "notes_on_the_results": {"notes": ["Learned potentials relaxed some other structures of this formula and put them higher, and DFT didn't calculate them. The nearest is in space group Fm-3m, and is estimated to lie about 80 meV per atom higher.", "The relaxed crystal is itself among the listed phases, one from OQMD.", "No lower state came from starting with parallel or opposed spins."]}, "run_times": {"relaxation_and_ground_state": ["The learned potential PET-MAD, first guess at the structure, which DFT may not use (8 atoms): 17 s on 4 vCPUs (AMD EPYC).", "Our DFT code, r²SCAN single point, 8 runs (8 atoms): from 16 s (250 k-points, light settings) to 69 s (640 k-points) on 4 vCPUs (Intel Xeon), summing to 4.6 min.", "Our DFT code, r²SCAN single point, 4 runs (16 atoms, 128 k-points, spin-polarised, light settings): 12 to 29 s each on 16 vCPUs, summing to 84 s.", "Our DFT code, r²SCAN relaxation (8 atoms, 250 k-points, 6 steps): 8 s on 16 vCPUs (AMD EPYC).", "Our DFT code, r²SCAN single point with band energies (8 atoms, 320 k-points, bands at 272 k-points): 17 s on 16 vCPUs (Intel Xeon).", "Our DFT code, r²SCAN single point with density of states (8 atoms, 128 k-points, 1,024-point k-mesh for the density of states): 30 s on 4 vCPUs (Intel Xeon).", "Our DFT code, r²SCAN+SOC single point with density of states (8 atoms, 128 k-points, 1,024-point k-mesh for the density of states): 33 s on 16 vCPUs (Intel Xeon).", "Together these used 59 vCPU-minutes."]}}